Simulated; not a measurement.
{"formula": "NaAgHfTe3", "space_group": "P2_1/m", "property": "Bader charges", "method": {"name": "r²SCAN+rVV10, with Bader's analysis of the density", "program": "our DFT code", "known_error": "In our tests on over 100 crystals, our DFT code's and VASP's mean charges of an element differed by 0.01 e in the median, and by about 0.3 e at most, in perchlorates, where our DFT code's match a calculation with all the electrons."}, "notes": ["Sites are numbered by element in the order of the structure's list, and are given only where an element's atoms differ by 0.05 e or more.", "A Bader charge is not an oxidation state: in a salt it's usually smaller, and in an alloy it also counts how the atoms share the space.", "Our own script averages the atoms' charges, and gives any maximum of the density on a bond between two like atoms of a non-metal or metalloid to those atoms.", "The values leave out spin–orbit coupling.", "The remaining notes are on the crystal's structure and ground state.", "The ground state's two gaps alone don't show whether spin–orbit coupling has inverted the bands.", "r²SCAN+rVV10 puts Cu's and Ag's filled d levels too high, so such a compound's gap is typically 0.6 to 1.1 eV too narrow, and can close.", "With spin–orbit coupling a gap in r²SCAN+rVV10 is usually too narrow, unless the bands are inverted, so it needn't be nearer the real one than the gap without."], "values": {"mean_charges_e": {"Na": 0.87, "Ag": 0.0, "Hf": 1.85, "Te": -0.9}, "charges_of_unlike_sites_e": {"Te1": -0.89, "Te2": -1.07, "Te3": -0.75}, "mean_basin_volumes_Å3": {"Na": 10.4, "Ag": 20.6, "Hf": 15.0, "Te": 40.2}}, "structure": {"cell": {"a": 8.22, "b": 4.128, "c": 10.222, "beta": 106.13}, "sites": [["Na", "2e", 0.2412, 0.25, 0.2899], ["Ag", "2e", 0.0777, 0.25, 0.5945], ["Hf", "2e", 0.6906, 0.25, 0.1744], ["Te", "2e", 0.0796, 0.25, 0.8631], ["Te", "2e", 0.572, 0.25, 0.8683], ["Te", "2e", 0.7116, 0.25, 0.4553]], "relaxed_in": "r²SCAN+rVV10", "starting_structure": "a calculated one from the Alexandria database"}, "ground_state": {"method": "r²SCAN+rVV10", "program": "our DFT code", "energy_above_hull_meV_per_atom": 0, "magnetic_order": "none"}, "run_times": {"this_property": ["Our DFT code, r²SCAN+rVV10 single point with Bader charges (12 atoms, 120 k-points): 25 s on 16 vCPUs (Intel Xeon)."]}}